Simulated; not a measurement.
{"step": "CH3CH2OH* → CH2CH2OH* + H*", "covered_by": "PhEt*, 2 in the cell, or 1.3 a nm²", "abbreviations": {"PhEt": "ethylbenzene, C8H10"}, "face": "Ru(0001)", "about": "Part of a network of reactions for the thermal atomic layer deposition of Ru on itself. The slab was cut from the crystal at rev-vdW-DF2's lattice (a = 2.711, c = 4.276 Å), and is 6.4 Å thick, with its lowest 50% of atoms held. In rev-vdW-DF2's tests of this slab with Cl, CO and an adatom, a finer k-mesh than the energies' moved an energy of adsorption by up to 0.01 eV (0.5%), a wider cell (where the site was the same) by 0.01 eV (0.6%), and more held layers by 0.07 eV (3.3%), where the percentages are of those energies' mean size.", "method": "Plane-wave PAW DFT in our DFT code. rev-vdW-DF2 made the structures and vibrations, from starts that learned potentials proposed, and r²SCAN+rVV10, optB88-vdW and RPBE are single points on those structures. optB88-vdW is close kin to rev-vdW-DF2, so their agreement shows little. RPBE has no dispersion, so it binds large fragments too weakly, to the slab and to each other. A star marks what is adsorbed. Energies are electronic, with no zero-point energy unless they say so. PET-MAD ran with D3 dispersion. The slab is Ru100, with its lowest 50 atoms held, in a cell of 1.59 nm² by 25 Å, with a dipole correction. Its k-mesh is 2×2 shifted for structures and 3×3 shifted for energies, which are extrapolated from a Gaussian smearing of 0.2 eV. Each energy had a search for lower electronic states. rev-vdW-DF2's also tested for a magnet, and the other methods have spin only where it found one. In a bond or a structure the slab's atoms are marked (s) and the layer's (l), and z is from the slab's highest atom under the layer alone. Atoms count as bonded within 1.22 times the sum of their covalent radii plus 0.1 Å, and hollows of different stacking aren't told apart. Wavenumbers are with the slab held still, so by the reduced mass the stretch of a bond to one of its atoms is too low, by up to about half where that atom is much the lighter. The layer is held still too, so the stretch of a heavy atom's bond to one of its light atoms can be several times too low. The layer's copies are spectators, and whatever the equation names is added to them. Every structure has that same count, which stay whole on the slab but are arranged anew, and its energy is taken against the layer alone, as its own search arranged it, which needn't be the lowest way. What is added can squeeze the spectators into the rest of a small cell, which can cost more than on a wide face at this coverage. Only a metal atom that is added, bare or in a complex, may bond to spectators, and not if one of its ligands is their like. Any other bond to one counts as another species, and so as another step. Whether such a layer would form, or last at a process's temperature, isn't tested here. Each reactant and product is at its lowest found, in a cell of its own with the whole layer.", "the_layer_alone_in_rev-vdW-DF2": {"copies_by_their_bonds": {"C to 1 Ru (×5)": 2}}, "search": "The learned potential PET-MAD began 18 scans and 40 guesses with the bonds half made, tried tops in 112 further arrangements of the spectators, and refined the lowest. DFT tried 3 of its lowest paths, and a lower one may exist. Moves between sites, of the spectators too, are taken to be faster than the step.", "known_errors": ["Against 15 barriers of small molecules on Ru, Rh, Ir and NiAl, derived from measurements (three are those of functionals that match molecular beams, one of them RPBE), the mean absolute error was 0.41 eV (46% of the mean size) in rev-vdW-DF2, 0.50 (55%) in r²SCAN+rVV10, 0.35 (39%) in optB88-vdW and 0.16 (18%) in RPBE. On average rev-vdW-DF2 put the 7 from the gas 0.56 eV (77%) too low, the 5 splittings on the surface 0.29 eV (31%) too low and the 3 recombinations 0.28 eV (22%) too high. In rev-vdW-DF2, 29 differences between them of over 0.2 eV (0.87 on average) were 58% off, and 86% had the right sign. So rev-vdW-DF2 missed our pass mark (0.2 eV and 25%, with differences under 50% off and 85% right in sign). RPBE met it. Trends between faces are barely tested. No measured case had a halogen, a precursor or a large ligand, or was on Mo or a silicide.", "That check is of clean faces. Among spectators only two values were checked, water's binding among O on Ru and CO's barrier to burning among O on Rh (with 0.44 of a layer, against the measured 0.5), and the mean absolute error was 0.18 eV (20% of the mean size) in rev-vdW-DF2, 0.33 (37%) in r²SCAN+rVV10, 0.18 (21%) in optB88-vdW and 0.27 (30%) in RPBE. These are too few for a pass.", "A lower arrangement may exist. A fragment that is no step's reactant has seldom had such a start.", "Of 161 random states and tops on covered faces, a search twice as long from another seed found one lower by over 0.1 eV for 29 (18%), by 1.12 eV at most, and only a higher one for 25. It found one for 1 of the 2 that had none.", "In 14 random cases with no spin in the narrower cells, VASP's r²SCAN+rVV10 gave the saddles' heights over their two ends within 0.008 eV of this program's on average (1.0% of their mean size), and 0.04 eV at worst."], "outcome": "The top is a saddle that was converged on DFT's forces, with a negative curvature along its mode. DFT relaxations from its two sides gave the structures before and after it. Those could stop at 0.05 eV/Å, so either may be a shelf and no true minimum.", "top_above_the_reactants_eV": {"covered": {"rev-vdW-DF2": 0.84, "r²SCAN+rVV10": 0.78, "optB88-vdW": 0.95, "RPBE": 1.38, "range": "0.60 eV, 61% of their mean size (0.17 eV without RPBE)"}, "clean": {"rev-vdW-DF2": 0.59, "r²SCAN+rVV10": 0.56, "optB88-vdW": 0.7, "RPBE": 0.87}}, "top_above_the_free_molecule_eV": {"covered": {"rev-vdW-DF2": 0.13, "r²SCAN+rVV10": -0.07, "optB88-vdW": 0.16, "RPBE": 1.54, "range": "1.61 eV, 339% of their mean size (0.23 eV without RPBE)", "signs": "differ"}, "clean": {"rev-vdW-DF2": -0.24, "r²SCAN+rVV10": -0.45, "optB88-vdW": -0.17, "RPBE": 0.84}}, "top_above_the_products_eV": {"covered": {"rev-vdW-DF2": 0.93, "r²SCAN+rVV10": 0.98, "optB88-vdW": 0.95, "RPBE": 1.09, "range": "0.16 eV, 16% of their mean size (0.05 eV without RPBE)"}, "clean": {"rev-vdW-DF2": 0.85, "r²SCAN+rVV10": 0.95, "optB88-vdW": 0.81, "RPBE": 0.74}}, "reaction_energy_eV": {"covered": {"rev-vdW-DF2": -0.1, "r²SCAN+rVV10": -0.2, "optB88-vdW": 0.0, "RPBE": 0.29, "range": "0.49 eV, 332% of their mean size (0.20 eV without RPBE)", "signs": "differ, but only by RPBE's"}, "clean": {"rev-vdW-DF2": -0.26, "r²SCAN+rVV10": -0.38, "optB88-vdW": -0.11, "RPBE": 0.13}}, "rise_of_the_top_from_the_clean_face_eV": {"rev-vdW-DF2": 0.37, "r²SCAN+rVV10": 0.38, "optB88-vdW": 0.34, "RPBE": 0.7, "range": "0.36 eV, 80% of their mean size (0.04 eV without RPBE)", "signs": "agree"}, "rates": {"about": "By transition-state theory, at kT/h over the highest in free energy of the top and the two sides, with no tunnelling, diffusion or count of equivalent paths. Where two fragments meet, a constant is per site, and is to be multiplied by both coverages. The adsorbate's atoms vibrate harmonically on a rigid slab, with imaginary modes and those under 50 cm⁻¹ raised to that, which understates the entropy of what is loosely bound. They leave out the layer's own vibrations and the entropy of its arrangements.", "°C": [200, 300, 400], "forward": {"rev-vdW-DF2_zero_point_change_to_the_top_eV": -0.16, "rev-vdW-DF2_prefactor_over_the_top_at_300_°C_per_s": "1.4e+12", "log10_rate_constant_per_s": {"rev-vdW-DF2": [4.9, 6.2, 7.1], "r²SCAN+rVV10": [5.5, 6.7, 7.5], "optB88-vdW": [3.7, 5.2, 6.3], "RPBE": [-0.8, 1.5, 3.1], "range": [6.3, 5.2, 4.4], "range_without_RPBE": [1.8, 1.5, 1.2]}}, "backward": {"rev-vdW-DF2_zero_point_change_to_the_top_eV": -0.03, "rev-vdW-DF2_prefactor_over_the_top_at_300_°C_per_s": "2.5e+13", "log10_rate_constant_per_s": {"rev-vdW-DF2": [3.7, 5.4, 6.7], "r²SCAN+rVV10": [3.2, 5.0, 6.3], "optB88-vdW": [3.5, 5.3, 6.5], "RPBE": [2.0, 4.0, 5.5], "range": [1.7, 1.4, 1.2], "range_without_RPBE": [0.5, 0.4, 0.4]}}, "from_the_gas": {"about": "Of an ideal gas that is trapped at every collision, and then either leaves or takes this step, on 15 sites a nm². It assumes a free way to where the path begins, which may be a ready hole in the layer, so the real chance may be orders of magnitude lower.", "collisions_per_site_and_s_at_10_Pa": [12000.0, 11000.0, 10000.0], "log10_chance_per_collision_if_the_way_in_is_free": {"rev-vdW-DF2": [-4.6, -4.5, -4.4], "r²SCAN+rVV10": [-2.5, -2.7, -2.9], "optB88-vdW": [-5.0, -4.8, -4.6], "RPBE": [-19.7, -16.9, -14.9], "range": [17.2, 14.2, 12.0], "range_without_RPBE": [2.5, 2.1, 1.7]}}}, "in_rev-vdW-DF2": {"apart": {"CH3CH2OH*": "O to 1 Ru", "CH2CH2OH*": "C to 1 Ru; O to 1 Ru", "H*": "H to 3 Ru"}, "along_the_path": {"before": {"eV_against_the_top_on_the_structures_mesh": -0.63, "parting_C1–H2_Å": 1.1, "bonded": "O to 1 Ru"}, "top": {"eV_against_the_top_on_the_structures_mesh": 0.0, "parting_C1–H2_Å": 1.5, "bonded": "C to 1 Ru; H to 1 Ru; O to 1 Ru"}, "after": {"eV_against_the_top_on_the_structures_mesh": -0.79, "parting_C1–H2_Å": 2.87, "bonded": "C to 2 Ru; H to 3 Ru; H to 1 Ru; O to 1 Ru"}}, "at_the_top": {"bonds_to_the_slab_Å": {"C1–Ru(s)": [2.32], "H2–Ru(s)": [1.7], "O8–Ru(s)": [2.27]}, "own_bonds_Å": {"C1–H3": 1.1, "C1–H4": 1.1, "C1–C5": 1.51, "C5–H6": 1.11, "C5–H7": 1.11, "C5–O8": 1.46, "O8–H9": 0.98}, "bader_charge_e": -0.19, "bader_charges_e": {"C1": -0.15, "H2": -0.03, "H3": 0.02, "H4": 0.04, "C5": 0.44, "H6": 0.01, "H7": 0.01, "O8": -1.05, "H9": 0.54}, "work_function_eV": {"the_layer_alone": 3.92, "with_it": 3.53}, "wavenumbers_cm-1": "955i 79 100 121 172 253 339 363 444 508 716 871 911 1011 1069 1118 1200 1217 1360 1378 1427 1734 2817 2905 2939 2976 3489", "to_the_nearest_spectators_Å": ["H7–H(l) 2.62", "H9–H(l) 2.76"], "structure_Å": "C1 0.00 0.00 2.32; H2 -0.57 -0.96 1.31; H3 -0.83 -0.36 2.95; H4 0.01 1.10 2.40; C5 1.29 -0.60 2.81; H6 1.39 -0.51 3.91; H7 1.35 -1.68 2.53; O8 2.41 0.11 2.21; H9 3.24 -0.39 2.36; Ru(s) -0.18 0.07 0.01; Ru(s) 2.55 0.07 -0.06; H(l) 1.81 -3.94 3.79; H(l) 4.57 -2.82 2.39"}}, "notes": ["Some of the clean face's values are from a cell of another width.", "In RPBE the reactant lies above the free molecule at this structure, so barriers and rates from that state mean little there."], "doubts": ["The barrier to getting through the layer from the gas has no estimate here, and may be what limits this step."], "run_times": ["a search for a fragment's layers with the learned potential PET-MAD (208 atoms): 3,954 s on 16 vCPUs (AMD EPYC).", "anneals by molecular dynamics, and relaxations with a learned potential, and not DFT (136 atoms): 114 s on one shared H100.", "relaxations with a learned potential, and not DFT (136 atoms): 2 s on one shared H100.", "rev-vdW-DF2 relaxation of a slab in our DFT code, 4 runs (136 atoms): 252 to 344 s each on 16 vCPUs (AMD EPYC).", "rev-vdW-DF2 single point on a slab in our DFT code, with a search for lower electronic states, 3 runs (136 to 145 atoms): 80 to 1,713 s each on 16 vCPUs (AMD EPYC, Intel Xeon).", "a search for a fragment's poses with the learned potential PET-MAD (109 atoms): 677 s on 16 vCPUs (AMD EPYC).", "a search for a step's saddles with the learned potential PET-MAD, 2 runs (109 to 145 atoms): 1,045 to 3,331 s each on 16 vCPUs (Intel Xeon).", "a search for a fragment's poses among spectators with the learned potential PET-MAD (145 atoms): 622 s on 16 vCPUs (Intel Xeon).", "rev-vdW-DF2 search for a saddle and its ends in our DFT code, with the learned potential PET-MAD choosing the steps (145 atoms): 2,702 s on 16 vCPUs (Intel Xeon).", "r²SCAN+rVV10 single point on a slab in our DFT code, with a search for lower electronic states, 2 runs (136 to 145 atoms): 437 to 878 s each on 16 vCPUs (AMD EPYC).", "optB88-vdW single point on a slab in our DFT code, with a search for lower electronic states, 2 runs (136 to 145 atoms): 120 to 155 s each on 16 vCPUs (AMD EPYC).", "RPBE single point on a slab in our DFT code, with a search for lower electronic states, 2 runs (136 to 145 atoms): 109 to 176 s each on 16 vCPUs (AMD EPYC, Intel Xeon).", "rev-vdW-DF2 force constants of an adsorbate by finite differences in our DFT code, 2 runs (145 atoms): 2,917 to 3,609 s each on 16 vCPUs (Intel Xeon)."]}